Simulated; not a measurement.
{"series": "GaN with 6 Sr on cation sites and 6 X on cation sites, in a cell of 48 formula units, stress-free", "what_changes": "the element X", "about": "These values are gathered from the members' own records, and the series may have further members that aren't given here. A pair of members is compared in the methods that have both. The methods disagree on it if two put it in opposite orders, each by more than any stated margin, and it's otherwise too close to tell if one is within that margin. Signs are counted likewise. A percentage is null where the mean size is within the margin. Agreement between methods doesn't show that they're right.", "quantities": [{"quantity": "the wurtzite phase's gap, in eV", "methods_and_checks": ["DFT, from structures that the learned potential PET-MAD proposed. Each semilocal functional has its own relaxations, and any other method is a single point on those of r²SCAN+rVV10. The gap counts a defect's level. The nearest checks against measurements follow. The HSE06 gap, against AlScN, AlBN, AlYN and ZnMgO films: 12% off on 13 values (mark 10%); the changes are 39% off; 7 of 8 go the right way. This missed our marks."], "members": [{"member": "Ti", "r²SCAN+rVV10": 1.39, "r²SCAN": 1.4, "PBEsol": 1.11, "LDA": 1.14, "HSE06": 2.27}, {"member": "Zr", "r²SCAN+rVV10": 1.18, "r²SCAN": 1.2, "PBEsol": 0.85, "LDA": 0.98, "HSE06": 1.98}, {"member": "Hf", "r²SCAN+rVV10": 1.16, "r²SCAN": 1.17, "PBEsol": 0.81, "LDA": 0.97, "HSE06": 1.97}, {"member": "Ge", "r²SCAN+rVV10": 0.92, "r²SCAN": 0.91, "PBEsol": 0.57, "LDA": 0.73, "HSE06": 1.78}, {"member": "Sn", "r²SCAN+rVV10": 0.49, "r²SCAN": 0.51, "PBEsol": 0.2, "LDA": 0.31, "HSE06": 1.28}], "agreement": {"margin": 0.03, "all methods": {"on_each_member's_sign": {"agree": 5, "disagree": 0}, "on_each_pair's_order": {"agree": 9, "disagree": 0, "too_close_to_tell": 1}}, "r²SCAN against r²SCAN+rVV10": {"on_each_member's_sign": {"agree": 5, "disagree": 0}, "on_each_pair's_order": {"agree": 9, "disagree": 0, "too_close_to_tell": 1}, "mean_difference": 0.01, "mean_absolute_difference_as_percent_of_the_mean_size": 1.4, "mean_absolute_difference_in_changes_between_members_as_percent_of_their_mean_size": 3.4}, "PBEsol against r²SCAN+rVV10": {"on_each_member's_sign": {"agree": 5, "disagree": 0}, "on_each_pair's_order": {"agree": 9, "disagree": 0, "too_close_to_tell": 1}, "mean_difference": -0.32, "mean_absolute_difference_as_percent_of_the_mean_size": 31.1, "mean_absolute_difference_in_changes_between_members_as_percent_of_their_mean_size": 9.7}, "LDA against r²SCAN+rVV10": {"on_each_member's_sign": {"agree": 5, "disagree": 0}, "on_each_pair's_order": {"agree": 9, "disagree": 0, "too_close_to_tell": 1}, "mean_difference": -0.202, "mean_absolute_difference_as_percent_of_the_mean_size": 19.6, "mean_absolute_difference_in_changes_between_members_as_percent_of_their_mean_size": 7.3}, "HSE06 against r²SCAN+rVV10": {"on_each_member's_sign": {"agree": 5, "disagree": 0}, "on_each_pair's_order": {"agree": 9, "disagree": 0, "too_close_to_tell": 1}, "mean_difference": 0.828, "mean_absolute_difference_as_percent_of_the_mean_size": 80.5, "mean_absolute_difference_in_changes_between_members_as_percent_of_their_mean_size": 11.7}}}, {"quantity": "the barrier to uniform reversal by the layered hexagonal structure, in meV per formula unit", "methods_and_checks": ["DFT, from structures that the learned potential PET-MAD proposed. Each semilocal functional has its own relaxations, and any other method is a single point on those of r²SCAN+rVV10. A barrier is its top over the starting state, so it leaves out the larger climb from any lower structure on the way. Barriers have no measured values. The nearest checks against measurements follow, for r²SCAN+rVV10. The steepest slope of a uniform reversal's energy against its polarisation, in stress-free cells, against alloy films' coercive fields: 4.0 times as large on 9 values (mark 50%). This missed our marks. In clamped AlScN it's 6 times. Films switch by nuclei and moving walls. That slope's relative changes, against those of coercive fields: the changes are 39% off; 12 of 14 go the right way. This met our marks."], "members": [{"member": "Ti", "r²SCAN+rVV10": 351.8, "r²SCAN": 359.0, "PBEsol": 325.0, "LDA": 333.8, "HSE06": 359.0}, {"member": "Zr", "r²SCAN+rVV10": 326.1, "r²SCAN": 333.1, "PBEsol": 300.1, "LDA": 308.8, "HSE06": 330.4}, {"member": "Hf", "r²SCAN+rVV10": 327.8, "r²SCAN": 335.1, "PBEsol": 302.8, "LDA": 312.1, "HSE06": 332.1}, {"member": "Ge", "r²SCAN+rVV10": 432.9, "r²SCAN": 433.5, "PBEsol": 401.3, "LDA": 415.7, "HSE06": 438.9}, {"member": "Sn", "r²SCAN+rVV10": 382.5, "r²SCAN": 389.0, "PBEsol": 357.9, "LDA": 370.0, "HSE06": 390.9}], "agreement": {"margin": 2.0, "all methods": {"on_each_member's_sign": {"agree": 5, "disagree": 0}, "on_each_pair's_order": {"agree": 9, "disagree": 0, "too_close_to_tell": 1}}, "r²SCAN against r²SCAN+rVV10": {"on_each_member's_sign": {"agree": 5, "disagree": 0}, "on_each_pair's_order": {"agree": 9, "disagree": 0, "too_close_to_tell": 1}, "mean_difference": 5.72, "mean_absolute_difference_as_percent_of_the_mean_size": 1.6, "mean_absolute_difference_in_changes_between_members_as_percent_of_their_mean_size": 5.3}, "PBEsol against r²SCAN+rVV10": {"on_each_member's_sign": {"agree": 5, "disagree": 0}, "on_each_pair's_order": {"agree": 9, "disagree": 0, "too_close_to_tell": 1}, "mean_difference": -26.8, "mean_absolute_difference_as_percent_of_the_mean_size": 7.4, "mean_absolute_difference_in_changes_between_members_as_percent_of_their_mean_size": 5.9}, "LDA against r²SCAN+rVV10": {"on_each_member's_sign": {"agree": 5, "disagree": 0}, "on_each_pair's_order": {"agree": 9, "disagree": 0, "too_close_to_tell": 1}, "mean_difference": -16.1, "mean_absolute_difference_as_percent_of_the_mean_size": 4.4, "mean_absolute_difference_in_changes_between_members_as_percent_of_their_mean_size": 4.7}, "HSE06 against r²SCAN+rVV10": {"on_each_member's_sign": {"agree": 5, "disagree": 0}, "on_each_pair's_order": {"agree": 9, "disagree": 0, "too_close_to_tell": 1}, "mean_difference": 6.04, "mean_absolute_difference_as_percent_of_the_mean_size": 1.7, "mean_absolute_difference_in_changes_between_members_as_percent_of_their_mean_size": 4.1}}}, {"quantity": "the barrier on the lowest free path found, in meV per formula unit", "methods_and_checks": ["DFT, from structures that the learned potential PET-MAD proposed. Each semilocal functional has its own relaxations, and any other method is a single point on those of r²SCAN+rVV10. A barrier is its top over the starting state, so it leaves out the larger climb from any lower structure on the way. On a free path the rows of atoms needn't reverse in step, so its barrier depends on the cell's size. The main method is r²SCAN+rVV10. The other methods have only the saddle that is highest in the main one. Barriers have no measured values. The nearest checks against measurements follow, for r²SCAN+rVV10. The steepest slope of a uniform reversal's energy against its polarisation, in stress-free cells, against alloy films' coercive fields: 4.0 times as large on 9 values (mark 50%). This missed our marks. In clamped AlScN it's 6 times. Films switch by nuclei and moving walls. That slope's relative changes, against those of coercive fields: the changes are 39% off; 12 of 14 go the right way. This met our marks."], "members": [{"member": "Ti", "r²SCAN+rVV10": 80.0, "r²SCAN": 77.4, "PBEsol": 74.8, "LDA": 78.4, "HSE06": 76.4}, {"member": "Zr", "r²SCAN+rVV10": 68.3, "r²SCAN": 65.2, "PBEsol": 65.6, "LDA": 68.6, "HSE06": 63.3}, {"member": "Hf", "r²SCAN+rVV10": 65.9, "r²SCAN": 63.7, "PBEsol": 63.8, "LDA": 66.6, "HSE06": 61.1}, {"member": "Ge", "r²SCAN+rVV10": 93.6, "r²SCAN": 89.2, "PBEsol": 88.0, "LDA": 93.3, "HSE06": 87.2}, {"member": "Sn", "r²SCAN+rVV10": 79.3, "r²SCAN": 76.4, "PBEsol": 73.1, "LDA": 76.5, "HSE06": 75.8}], "agreement": {"margin": 2.0, "all methods": {"on_each_member's_sign": {"agree": 5, "disagree": 0}, "on_each_pair's_order": {"agree": 8, "disagree": 0, "too_close_to_tell": 2}}, "r²SCAN against r²SCAN+rVV10": {"on_each_member's_sign": {"agree": 5, "disagree": 0}, "on_each_pair's_order": {"agree": 8, "disagree": 0, "too_close_to_tell": 2}, "mean_difference": -3.04, "mean_absolute_difference_as_percent_of_the_mean_size": 3.9, "mean_absolute_difference_in_changes_between_members_as_percent_of_their_mean_size": 7.3}, "PBEsol against r²SCAN+rVV10": {"on_each_member's_sign": {"agree": 5, "disagree": 0}, "on_each_pair's_order": {"agree": 8, "disagree": 0, "too_close_to_tell": 2}, "mean_difference": -4.36, "mean_absolute_difference_as_percent_of_the_mean_size": 5.6, "mean_absolute_difference_in_changes_between_members_as_percent_of_their_mean_size": 16.5}, "LDA against r²SCAN+rVV10": {"on_each_member's_sign": {"agree": 5, "disagree": 0}, "on_each_pair's_order": {"agree": 8, "disagree": 0, "too_close_to_tell": 2}, "mean_difference": -0.74, "mean_absolute_difference_as_percent_of_the_mean_size": 1.5, "mean_absolute_difference_in_changes_between_members_as_percent_of_their_mean_size": 13.3}, "HSE06 against r²SCAN+rVV10": {"on_each_member's_sign": {"agree": 5, "disagree": 0}, "on_each_pair's_order": {"agree": 9, "disagree": 0, "too_close_to_tell": 1}, "mean_difference": -4.66, "mean_absolute_difference_as_percent_of_the_mean_size": 6.0, "mean_absolute_difference_in_changes_between_members_as_percent_of_their_mean_size": 10.7}}}, {"quantity": "the polarisation that reverses by the layered hexagonal structure, in μC/cm²", "methods_and_checks": ["DFT, from structures that the learned potential PET-MAD proposed. Each semilocal functional has its own relaxations, and any other method is a single point on those of r²SCAN+rVV10. The nearest checks against measurements follow, for r²SCAN+rVV10. The polarisation, against the remanent one of AlScN, AlBN, AlYN, AlGdN, GaScN and ZnMgO films: 7% off on 15 values (mark 10%); the changes are 37% off; 6 of 6 go the right way. This met our marks."], "members": [{"member": "Ti", "r²SCAN+rVV10": 123.3, "r²SCAN": 122.8, "PBEsol": 123.1, "LDA": 125.4}, {"member": "Zr", "r²SCAN+rVV10": 117.9, "r²SCAN": 117.4, "PBEsol": 117.7, "LDA": 119.9}, {"member": "Hf", "r²SCAN+rVV10": 118.5, "r²SCAN": 117.9, "PBEsol": 118.3, "LDA": 120.6}, {"member": "Ge", "r²SCAN+rVV10": 126.2, "r²SCAN": 125.5, "PBEsol": 125.7, "LDA": 128.3}, {"member": "Sn", "r²SCAN+rVV10": 120.8, "r²SCAN": 120.1, "PBEsol": 120.4, "LDA": 122.9}], "agreement": {"margin": 0.3, "all methods": {"on_each_member's_sign": {"agree": 5, "disagree": 0}, "on_each_pair's_order": {"agree": 10, "disagree": 0}}, "r²SCAN against r²SCAN+rVV10": {"on_each_member's_sign": {"agree": 5, "disagree": 0}, "on_each_pair's_order": {"agree": 10, "disagree": 0}, "mean_difference": -0.6, "mean_absolute_difference_as_percent_of_the_mean_size": 0.5, "mean_absolute_difference_in_changes_between_members_as_percent_of_their_mean_size": 2.8}, "PBEsol against r²SCAN+rVV10": {"on_each_member's_sign": {"agree": 5, "disagree": 0}, "on_each_pair's_order": {"agree": 10, "disagree": 0}, "mean_difference": -0.3, "mean_absolute_difference_as_percent_of_the_mean_size": 0.2, "mean_absolute_difference_in_changes_between_members_as_percent_of_their_mean_size": 3.7}, "LDA against r²SCAN+rVV10": {"on_each_member's_sign": {"agree": 5, "disagree": 0}, "on_each_pair's_order": {"agree": 10, "disagree": 0}, "mean_difference": 2.08, "mean_absolute_difference_as_percent_of_the_mean_size": 1.7, "mean_absolute_difference_in_changes_between_members_as_percent_of_their_mean_size": 0.9}}}]}